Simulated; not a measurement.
{"fragment": "MoCp(CO)2", "formula": "MoC7H5O2", "abbreviations": {"Cp": "cyclopentadienyl, C5H5"}, "face": "Mo(110)", "about": "Part of a network of reactions for the thermal atomic layer deposition of Mo on itself. The slab was cut from the crystal at rev-vdW-DF2's lattice (a = 3.149 Å), and is 6.7 Å thick, with its lowest 50% of atoms held. In rev-vdW-DF2's tests of this slab with Cl, CO and an adatom, a finer k-mesh than the energies' moved an energy of adsorption by up to 0.03 eV (1.5%), a wider cell (where the site was the same) by 0.02 eV (0.8%), and more held layers by 0.02 eV (0.9%), where the percentages are of those energies' mean size. ", "method": "Plane-wave PAW DFT. rev-vdW-DF2 made the structures and vibrations, from starts that learned potentials proposed, and r²SCAN+rVV10, optB88-vdW and RPBE are single points on those structures. optB88-vdW is close kin to rev-vdW-DF2, so their agreement shows little, and RPBE has no dispersion, so it binds large fragments too weakly. A star marks what is adsorbed. Each fragment is alone in its cell on a clean face, where a film that grows is crowded and rough. Energies are electronic, with no zero-point energy unless they say so. The slab is Mo100, with its lowest 50 atoms held, in a cell of 1.75 nm² by 25 Å, with a dipole correction. Its k-mesh is 2×2 shifted for structures and 3×3 for energies, which are extrapolated from a Gaussian smearing of 0.2 eV. Each energy had a search for lower electronic states. rev-vdW-DF2's also tested for a magnet, and the other methods have spin only where it found one. Free molecules and solids were relaxed in rev-vdW-DF2 too, in cells and meshes of their own, and each method has one cutoff for them and the slab. Atoms count as bonded within 1.22 times the sum of their covalent radii plus 0.1 Å, and hollows of different stacking aren't told apart. Wavenumbers are with the slab held still, so by the reduced mass the stretch of a bond to one of its atoms is too low, by up to about half where that atom is much the lighter.", "search": "The learned potential PET-MAD relaxed 112 starts, which were made by docking it at random sites. It then tried 96 changes to the lowest. Another learned potential relaxed 144 more starts. DFT relaxed 4 of the proposed structures.", "known_errors": ["Against 9 binding energies of H, O and small molecules on Ru, Rh and Ir, derived from measurements, the mean absolute error was 0.33 eV (29% of the mean size) in rev-vdW-DF2, 0.49 (43%) in r²SCAN+rVV10, 0.33 (29%) in optB88-vdW and 0.29 (25%) in RPBE. In rev-vdW-DF2, all of them were too strong. RPBE's error is mostly that of NH₃ and two alkanes, which it binds too weakly or not at all. In rev-vdW-DF2, 7 differences between them of over 0.2 eV (0.61 on average) were 25% off, and 100% had the right sign. So rev-vdW-DF2 missed our pass mark (0.2 eV and 25%, with differences under 50% off and 85% right in sign). Trends between faces are barely tested. No measured case had a halogen, a precursor or a large ligand, or was on Mo or a compound.", "In all 26 whole reactions that were checked against tabulated enthalpies (of metal halides, carbonyls and RuO₄), all four methods put the way from the gaseous precursor to the film too far uphill, by a mean 1.6 to 1.9 eV a molecule (47% to 57% of the mean size). Their spread doesn't show this error, and how it's shared among the steps is unknown.", "A random 75 early fragments were searched again, about three times as hard and from another seed. In rev-vdW-DF2 that found a state over 0.1 eV lower (3% of a mean formation energy) in 6 of them, by at most 0.8 eV. The larger ones among them had had about 50 to 65 starts on PET-MAD, where later ones have 112."], "first_starts_that_became_something_else_on_PET-MAD": {"MoCp(CO)* + CO*": 10, "Mo(cyclo[CCHCHCHCH])(CO)2* + H*": 2, "MoH(cyclo[CCHCHCHCH])(CO)2*": 2, "Mo(cyclo[C(CH)(O)CH(CH)CHCH])(CO)*": 1, "others": 1}, "formation_energy_eV": {"reaction": "Mo(solid) + 7 CH4(g) + 2 H2O(g) → MoCp(CO)2* + 13.5 H2(g)", "rev-vdW-DF2": 4.88, "r²SCAN+rVV10": 5.68, "optB88-vdW": 4.79, "RPBE": 7.48, "range": "2.69 eV, 47% of their mean size (0.89 eV without RPBE)", "signs": "agree"}, "in_rev-vdW-DF2": {"bonded": "Mo to 4 Mo; C to 3 Mo (×2); O to 2 Mo (×2)", "bonds_to_the_slab_Å": {"Mo1–Mo(s)": [2.6, 2.75, 3.08, 3.08], "C12–Mo(s)": [2.16, 2.22, 2.4], "O13–Mo(s)": [2.14, 2.42], "C14–Mo(s)": [2.15, 2.23, 2.39], "O15–Mo(s)": [2.14, 2.41]}, "own_bonds_Å": {"Mo1–C2": 2.33, "Mo1–C4": 2.37, "C2–C4": 1.43, "Mo1–C6": 2.37, "C4–C6": 1.43, "Mo1–C8": 2.33, "C6–C8": 1.43, "Mo1–C10": 2.32, "C2–C10": 1.43, "C8–C10": 1.43, "Mo1–C12": 2.06, "C12–O13": 1.36, "Mo1–C14": 2.07, "C14–O15": 1.36}, "bader_charge_e": -1.89, "bader_charges_e": {"Mo1": 1.02, "C2": -0.13, "C4": -0.13, "C6": -0.13, "C8": -0.12, "C10": -0.12, "C12": -0.24, "O13": -1.07, "C14": -0.25, "O15": -1.07}, "work_function_eV": {"clean": 4.84, "with_it": 4.41}, "d_band_centre_of_the_bonded_atoms_when_clean_eV": -0.2, "largest_move_of_a_slab_atom_Å": 0.14, "wavenumbers_cm-1": "33 55 60 137 140 152 166 174 277 301 328 342 348 352 364 416 436 487 516 589 589 788 802 812 820 822 881 888 995 999 1041 1044 1049 1052 1106 1245 1346 1351 1409 1414 3134 3136 3147 3148 3157", "poses_and_their_eV_above_it_on_the_structures_mesh": [["Mo to 4 Mo; C to 3 Mo (×2); O to 2 Mo (×2)", 0.0], ["Mo to 4 Mo; C to 3 Mo (×2); O to 2 Mo (×2)", 0.22]], "structure_Å": "Mo1 0.00 0.00 2.14; C2 -1.44 0.05 3.97; H3 -2.32 0.69 3.96; C4 -1.39 -1.31 3.54; H5 -2.23 -1.90 3.17; C6 -0.05 -1.77 3.71; H7 0.32 -2.76 3.46; C8 0.72 -0.70 4.25; H9 1.78 -0.73 4.48; C10 -0.14 0.42 4.42; H11 0.15 1.40 4.79; C12 -0.66 1.85 1.50; O13 -1.23 3.05 1.78; C14 1.97 -0.01 1.50; O15 3.29 -0.14 1.78; Mo(s) -1.05 -1.48 0.07; Mo(s) -1.97 1.02 0.00; Mo(s) 1.62 -1.52 0.00; Mo(s) 0.87 1.23 0.02; Mo(s) -0.11 3.69 0.08; Mo(s) -2.85 3.70 0.11; Mo(s) 3.52 1.13 0.08; Mo(s) 4.43 -1.45 0.11"}, "run_times": ["a search for a fragment's poses with the learned potential PET-MAD (115 atoms): 828 s on 16 vCPUs (AMD EPYC).", "relaxations with a learned potential, and not DFT (115 atoms): 32 s on one shared H100.", "rev-vdW-DF2 relaxation of a slab, 5 runs (100 to 115 atoms): 112 to 1,396 s each on 16 vCPUs (AMD EPYC).", "rev-vdW-DF2 single point on a slab, with a search for lower electronic states, 3 runs (100 to 115 atoms): 64 to 804 s each on 16 vCPUs (AMD EPYC).", "r²SCAN+rVV10 single point on a slab, with a search for lower electronic states, 2 runs (100 to 115 atoms): 253 to 430 s each on 16 vCPUs (AMD EPYC).", "optB88-vdW single point on a slab, with a search for lower electronic states, 2 runs (100 to 115 atoms): 78 to 155 s each on 16 vCPUs (AMD EPYC).", "RPBE single point on a slab, with a search for lower electronic states, 2 runs (100 to 115 atoms): 63 to 154 s each on 16 vCPUs (AMD EPYC).", "rev-vdW-DF2 force constants of an adsorbate by finite differences in the DFT code, 3 runs (115 atoms): 1,133 to 1,489 s each on 16 vCPUs (AMD EPYC)."]}